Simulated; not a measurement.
{"material": "amorphous Be₀.₆Ta₀.₄O₁.₆ on 4H-SiC", "family": "amorphous insulators on GaN and silicon carbide", "design": {"channel": "4H-SiC", "host": "Be", "guest": "Ta", "share": 0.4, "nitrogen": 0}, "what": "one cell of amorphous Be₀.₆Ta₀.₄O₁.₆", "formula": "Be27Ta18O72", "method": "Quenched from the melt with the learned potential PET-MAD, which also gave the vibrations, and relaxed with its cell in r²SCAN (our DFT code). The gap with vibrations is from one snapshot, so its difference from the gap at rest is noisy. A gap is at Γ. It passes over one filled level for every 20 anions, and up to as many empty ones that are spread over fewer than ten atoms. The optical permittivity is from r²SCAN in VASP.", "check_against_measurements": {"summary": "Barriers for holes were compared with 18 photoemission values from three groups, mostly of simple oxides on GaN. A change of insulator within one group's values was 0.63 eV off, against 1.03 eV for predicting no change, but among the metal oxides alone it was hardly better than predicting no change. Barriers for electrons failed the same check (1.6 eV off, no better than no change), and oxynitrides, the interface's own dipole and the other properties are unchecked.", "properties": {"barrier for holes": {"bar": "missed, with an error in a change of 0.63 eV, where 0.5 was allowed and predicting no change gives 1.03", "least_change_taken_as_resolved": "0.65 eV"}}, "failed": {"barrier for electrons": "an error in a change of 1.63 eV, against a bar of 0.50 and 1.60 for predicting no change"}}, "known_limit": "Against 12 measured cases on GaN and SiC, ten of this method's conduction edges were within about 0.8 eV, as often high as low. MgO's was about 3 eV too low, and that of an oxide of Al and Ti 1.5 eV too high. So a change in the barrier for electrons between insulators was no better than predicting none.", "caveats": ["By our own rule, a cell is partly crystallised if its cations' strongest Bragg peak is over half a perfect crystal's. Glassy ones have 0.15 to 0.4 of it, and some lie between.", "The hybrid's gaps of these glasses can miss those of real films by about 2 eV either way. Silica's is 9.9 eV against a measured 8.9 (Afanas'ev and Stesmans, 2000), and MgO's barriers on GaN are 2.3 eV for holes and 0.1 for electrons, against a measured 1.2 and 2.8 (Supardan and colleagues, 2019)."], "quench_ps": 14.4, "partly_crystallised": false, "density_g_cm3": 5.566, "optical_permittivity_zz": 3.355, "gap_ev": {"r2scan": 4.239, "hse06": 5.309, "dielectric_dependent_pbe0": 6.54, "dielectric_dependent_pbe0_with_vibrations": 6.147}, "cations": {"Be": {"anions_around": 3.63, "median_bond_angstrom": 1.61}, "Ta": {"anions_around": 5.444, "median_bond_angstrom": 1.951}}, "largest_force_left_ev_angstrom": 0.019, "structure_from_learned_potential": {"lattice_angstrom": [[11.373, 0.0, 0.0], [0.0, 11.373, 0.0], [0.0, 0.0, 11.373]], "sites_fractional": [["Be", 0.1255, 0.1863, 0.7333], ["O", 0.6557, 0.7441, 0.1987], ["Be", 0.6239, 0.379, 0.1414], ["O", 0.7191, 0.9088, 0.4345], ["O", 0.777, 0.5958, 0.9232], ["O", 0.3892, 0.1152, 0.2825], ["O", 0.2098, 0.4222, 0.4909], ["Be", 0.909, 0.4572, 0.6625], ["O", 0.7673, 0.4791, 0.4597], ["Be", 0.505, 0.1615, 0.2045], ["O", 0.4147, 0.2924, 0.4589], ["O", 0.7205, 0.9468, 0.8703], ["O", 0.3479, 0.4603, 0.7008], ["O", 0.5441, 0.4983, 0.8241], ["Ta", 0.8122, 0.7331, 0.1736], ["O", 0.9851, 0.204, 0.4158], ["O", 0.0607, 0.1334, 0.6282], ["O", 0.0343, 0.7592, 0.6682], ["O", 0.1249, 0.0141, 0.0216], ["O", 0.7479, 0.3059, 0.1858], ["O", 0.9654, 0.2165, 0.9302], ["O", 0.1373, 0.3882, 0.0279], ["O", 0.8244, 0.7325, 0.5486], ["O", 0.2935, 0.3507, 0.2744], ["O", 0.098, 0.851, 0.8776], ["Be", 0.1683, 0.8002, 0.9768], ["Ta", 0.8645, 0.3273, 0.4496], ["O", 0.139, 0.3226, 0.7718], ["Be", 0.5487, 0.6167, 0.74], ["Be", 0.1032, 0.7811, 0.5478], ["Ta", 0.3508, 0.0709, 0.7727], ["O", 0.7608, 0.111, 0.0344], ["Ta", 0.624, 0.0764, 0.9433], ["O", 0.6264, 0.1006, 0.2564], ["O", 0.8883, 0.3304, 0.6077], ["O", 0.416, 0.6758, 0.7668], ["Be", 0.085, 0.1803, 0.5024], ["Ta", 0.4232, 0.8155, 0.8596], ["O", 0.6326, 0.1925, 0.8383], ["O", 0.5147, 0.0689, 0.4928], ["O", 0.3043, 0.7892, 0.9573], ["Be", 0.0834, 0.9903, 0.8882], ["Be", 0.3972, 0.2051, 0.0074], ["O", 0.4834, 0.888, 0.3233], ["Ta", 0.8581, 0.2392, 0.0817], ["O", 0.3376, 0.9388, 0.1371], ["O", 0.8497, 0.5808, 0.1469], ["O", 0.9647, 0.0148, 0.8072], ["Ta", 0.0287, 0.3602, 0.9048], ["O", 0.9766, 0.436, 0.3775], ["Be", 0.89, 0.8013, 0.648], ["O", 0.8965, 0.7731, 0.3091], ["O", 0.9063, 0.0149, 0.3361], ["Be", 0.9754, 0.0346, 0.6707], ["Be", 0.2741, 0.3257, 0.42], ["Be", 0.2161, 0.4349, 0.7241], ["Ta", 0.3495, 0.1047, 0.4426], ["Be", 0.3781, 0.8518, 0.2437], ["Be", 0.6695, 0.2385, 0.2862], ["O", 0.405, 0.7118, 0.2092], ["O", 0.4106, 0.3576, 0.0085], ["Ta", 0.0963, 0.5251, 0.451], ["Be", 0.1716, 0.9177, 0.3747], ["Be", 0.8527, 0.9449, 0.8273], ["O", 0.65, 0.714, 0.7486], ["O", 0.2424, 0.822, 0.2969], ["O", 0.2898, 0.5446, 0.1166], ["O", 0.5648, 0.7813, 0.9518], ["O", 0.1652, 0.6642, 0.5317], ["O", 0.0089, 0.5304, 0.5986], ["O", 0.5382, 0.2983, 0.24], ["O", 0.51, 0.1368, 0.0602], ["O", 0.3432, 0.9067, 0.7372], ["O", 0.8243, 0.8071, 0.027], ["O", 0.0643, 0.8659, 0.452], ["O", 0.5571, 0.5566, 0.6136], ["O", 0.608, 0.5135, 0.1671], ["Be", 0.8266, 0.5201, 0.0323], ["O", 0.2803, 0.1972, 0.0818], ["Ta", 0.2818, 0.3835, 0.1143], ["Ta", 0.8906, 0.8908, 0.4312], ["Ta", 0.5934, 0.9894, 0.374], ["O", 0.1912, 0.0879, 0.8097], ["O", 0.2689, 0.97, 0.4635], ["Ta", 0.2226, 0.0494, 0.1437], ["Ta", 0.532, 0.3448, 0.8729], ["O", 0.3685, 0.1515, 0.6313], ["O", 0.7311, 0.2438, 0.4064], ["O", 0.6376, 0.3562, 0.9948], ["O", 0.1788, 0.5682, 0.754], ["O", 0.5234, 0.3227, 0.6863], ["O", 0.9021, 0.9403, 0.6008], ["O", 0.939, 0.4625, 0.8092], ["O", 0.4826, 0.9876, 0.8743], ["O", 0.4575, 0.4988, 0.3443], ["Be", 0.4829, 0.4523, 0.6692], ["Be", 0.4544, 0.3628, 0.3362], ["O", 0.1353, 0.5967, 0.3009], ["O", 0.4024, 0.2022, 0.8674], ["Ta", 0.7189, 0.7612, 0.8908], ["O", 0.8938, 0.4005, 0.0202], ["Be", 0.0119, 0.8048, 0.7932], ["O", 0.6233, 0.6614, 0.409], ["Be", 0.4534, 0.2622, 0.5908], ["Be", 0.0956, 0.625, 0.6587], ["Ta", 0.709, 0.603, 0.5429], ["Be", 0.3139, 0.5861, 0.7395], ["O", 0.2113, 0.2033, 0.4536], ["O", 0.8687, 0.8074, 0.7929], ["O", 0.1302, 0.037, 0.2833], ["O", 0.9671, 0.1849, 0.1821], ["Be", 0.8192, 0.532, 0.811], ["Ta", 0.5386, 0.6178, 0.27], ["O", 0.1273, 0.7392, 0.0888], ["Ta", 0.2274, 0.6837, 0.2014], ["Be", 0.9974, 0.1146, 0.3029], ["O", 0.7881, 0.5315, 0.6839]]}, "structure_after_r2scan": {"lattice_angstrom": [[10.912, 0.053, 0.447], [0.053, 11.642, 0.29], [0.447, 0.29, 10.951]], "sites_fractional": [["Be", 0.0821, 0.1916, 0.7644], ["O", 0.707, 0.7161, 0.1324], ["Be", 0.6549, 0.362, 0.1264], ["O", 0.7094, 0.8916, 0.4174], ["O", 0.7568, 0.5992, 0.9362], ["O", 0.4157, 0.1071, 0.2995], ["O", 0.2191, 0.4123, 0.5135], ["Be", 0.8841, 0.464, 0.6568], ["O", 0.7682, 0.492, 0.4488], ["Be", 0.5229, 0.1633, 0.2059], ["O", 0.4238, 0.2886, 0.4526], ["O", 0.7097, 0.9347, 0.8995], ["O", 0.3335, 0.4754, 0.6999], ["O", 0.5287, 0.4937, 0.8231], ["Ta", 0.9108, 0.7327, 0.1472], ["O", 0.9778, 0.208, 0.4126], ["O", 0.0328, 0.1366, 0.6451], ["O", 0.0222, 0.746, 0.6679], ["O", 0.1045, 0.9718, 0.0223], ["O", 0.778, 0.2871, 0.1775], ["O", 0.9976, 0.2374, 0.8914], ["O", 0.1361, 0.4041, 0.0131], ["O", 0.8075, 0.7401, 0.5598], ["O", 0.2672, 0.3695, 0.2796], ["O", 0.1029, 0.8351, 0.8671], ["Be", 0.1457, 0.832, 0.9973], ["Ta", 0.8586, 0.3389, 0.4443], ["O", 0.1438, 0.3239, 0.7418], ["Be", 0.5171, 0.6262, 0.7656], ["Be", 0.1063, 0.7647, 0.5452], ["Ta", 0.351, 0.0706, 0.7868], ["O", 0.7771, 0.1209, 0.0099], ["Ta", 0.6271, 0.0765, 0.9411], ["O", 0.6504, 0.1009, 0.2565], ["O", 0.8681, 0.3397, 0.6071], ["O", 0.3726, 0.6684, 0.8063], ["Be", 0.0702, 0.1824, 0.5133], ["Ta", 0.4254, 0.8098, 0.8776], ["O", 0.6332, 0.1847, 0.8165], ["O", 0.5043, 0.0203, 0.5024], ["O", 0.2935, 0.7928, 0.0083], ["Be", 0.0794, 0.9737, 0.8756], ["Be", 0.3904, 0.2094, 0.019], ["O", 0.5007, 0.8892, 0.259], ["Ta", 0.8888, 0.2329, 0.0514], ["O", 0.3247, 0.9958, 0.1175], ["O", 0.9054, 0.5813, 0.1254], ["O", 0.9513, 0.9994, 0.8234], ["Ta", 0.0462, 0.4063, 0.8719], ["O", 0.9984, 0.4377, 0.3723], ["Be", 0.8741, 0.7997, 0.6649], ["O", 0.8937, 0.7647, 0.3109], ["O", 0.9017, 0.0151, 0.341], ["Be", 0.9533, 0.0288, 0.6836], ["Be", 0.277, 0.3201, 0.4199], ["Be", 0.2333, 0.402, 0.6569], ["Ta", 0.3477, 0.0951, 0.4605], ["Be", 0.3748, 0.9102, 0.2127], ["Be", 0.6891, 0.2294, 0.2834], ["O", 0.4304, 0.6719, 0.2025], ["O", 0.4176, 0.3543, 0.0161], ["Ta", 0.1139, 0.5233, 0.4457], ["Be", 0.1762, 0.9141, 0.3686], ["Be", 0.8568, 0.9133, 0.8847], ["O", 0.5864, 0.7349, 0.8116], ["O", 0.2621, 0.8357, 0.2697], ["O", 0.2838, 0.5542, 0.0876], ["O", 0.5351, 0.8038, 0.0108], ["O", 0.1766, 0.6495, 0.5429], ["O", 0.9963, 0.5339, 0.5869], ["O", 0.558, 0.2934, 0.2298], ["O", 0.5121, 0.143, 0.0642], ["O", 0.3481, 0.9094, 0.7558], ["O", 0.8625, 0.8375, 0.0188], ["O", 0.0657, 0.8449, 0.4413], ["O", 0.5406, 0.5923, 0.6195], ["O", 0.678, 0.4938, 0.1448], ["Be", 0.8072, 0.5153, 0.0572], ["O", 0.2559, 0.2144, 0.086], ["Ta", 0.2709, 0.3963, 0.1109], ["Ta", 0.8855, 0.8844, 0.435], ["Ta", 0.5859, 0.9767, 0.3558], ["O", 0.1808, 0.0828, 0.8202], ["O", 0.2604, 0.9639, 0.4674], ["Ta", 0.1769, 0.0694, 0.1268], ["Ta", 0.5379, 0.3368, 0.8654], ["O", 0.3822, 0.1542, 0.6356], ["O", 0.7183, 0.2606, 0.4124], ["O", 0.655, 0.3444, 0.9757], ["O", 0.1316, 0.5546, 0.7892], ["O", 0.523, 0.3409, 0.6735], ["O", 0.8934, 0.9347, 0.6044], ["O", 0.9091, 0.4678, 0.799], ["O", 0.478, 0.9911, 0.8882], ["O", 0.5099, 0.4848, 0.3359], ["Be", 0.477, 0.4708, 0.6762], ["Be", 0.499, 0.3556, 0.3428], ["O", 0.1668, 0.6152, 0.3018], ["O", 0.3976, 0.2053, 0.8731], ["Ta", 0.6995, 0.7602, 0.9579], ["O", 0.9011, 0.3977, 0.0107], ["Be", 0.0056, 0.7827, 0.801], ["O", 0.6355, 0.6755, 0.3811], ["Be", 0.4629, 0.2672, 0.5864], ["Be", 0.0774, 0.6142, 0.6645], ["Ta", 0.7003, 0.614, 0.5339], ["Be", 0.2777, 0.5762, 0.7709], ["O", 0.2083, 0.2013, 0.4653], ["O", 0.8551, 0.7908, 0.8108], ["O", 0.1284, 0.0349, 0.292], ["O", 0.0023, 0.1663, 0.1574], ["Be", 0.7902, 0.5417, 0.8165], ["Ta", 0.5826, 0.6066, 0.245], ["O", 0.0886, 0.7499, 0.1109], ["Ta", 0.2596, 0.6981, 0.1762], ["Be", 0.9937, 0.1155, 0.3079], ["O", 0.7586, 0.5404, 0.6835]]}, "run_times": ["r²SCAN and HSE06 on the channel's crystal in our DFT code (8 atoms): 8 s on 16 vCPUs (Intel Xeon).", "melt, quench and vibrations of the glass with PET-MAD, 6 runs (117 atoms): 2,863 to 4,003 s each on 4 vCPUs (AMD EPYC).", "r²SCAN relaxation of the glass in our DFT code, 6 runs (117 atoms): 340 to 501 s each on 16 vCPUs (AMD EPYC, Intel Xeon).", "levels of the glass in our DFT code, once with HSE06 and twice with dielectric-dependent PBE0, 6 runs (117 atoms): 192 to 860 s each on 16 vCPUs (AMD EPYC, Intel Xeon).", "melt and quench of the insulator on the channel with PET-MAD, 10 runs (284 atoms): 579 to 1,883 s each on 16 vCPUs (AMD EPYC, Intel Xeon).", "r²SCAN relaxation of the stack in our DFT code, 10 runs (380 atoms): 166 to 688 s each on 16 vCPUs (Intel Xeon)."]}